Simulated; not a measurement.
{"formula": "Ni2ZnAl2", "space_group": "P4/mbm", "property": "relaxed structure and formation energy", "method": {"name": "r²SCAN", "program": "dft", "known_error": "On alloys and other crystals with few anions or none in our tests, it missed measured formation enthalpies by 0.05 eV per atom and volumes by 1.5% on average. Its competing phases and elements may have used any of our builds. Put on one zero, their energies agreed within 0.13 meV per atom in nine of ten, but about one magnetic run in fifty ended in another state."}, "notes": ["A learned potential took the relaxation's first steps, and DFT finished it. No distortion of lower symmetry was looked for, except any that an order of spins or orbitals brings, so the crystal may be unstable against one.", "The hull is built from a list of measured and predicted phases of these elements, in the same method. Most of those were relaxed by a learned potential and then loosely by DFT, which in a few left the potential's cell as it was.", "In our tests the cohesive energies of 22 transition metals missed by 0.4 eV per atom on average, and a compound carries its elements' errors in proportion.", "The states at the Fermi level are averaged over about 0.1 eV.", "The formation energy is relative to ferromagnetic fcc Ni, hcp Zn and fcc Al.", "Our list of phases has no other structure of this formula, so none was compared."], "structure": {"cell": {"a": 6.668, "c": 2.861}, "sites": [["Ni", "4g", 0.1449, 0.6449, 0], ["Zn", "2a", 0, 0, 0], ["Al", "4h", 0.3491, 0.8491, 0.5]], "relaxed_in": "r²SCAN", "before_relaxation": {"source": "a calculated one from the Alexandria database", "space_group": "P4/mbm", "cell": {"a": 6.742, "c": 2.895}, "sites": [["Ni", "4g", 0.1446, 0.6446, 0], ["Zn", "2a", 0, 0, 0], ["Al", "4h", 0.3489, 0.8489, 0.5]]}}, "values": {"formation_energy_eV_per_atom": -0.445, "energy_above_hull_meV_per_atom": 105, "cohesive_energy_eV_per_atom": 4.04, "band_gap_eV": 0.0, "states_at_fermi_level_per_eV_per_atom": 0.22, "unenhanced_sommerfeld_coefficient_mJ_per_K2_per_mol_of_atoms": 0.51, "density_g_per_cm3": 6.18, "volume_Å3_per_atom": 12.72, "magnetic_order": "none", "dimensions_of_bonding": 3, "is_polar": false, "nearest_neighbours_Å": {"Ni–Al": 2.4, "Ni–Zn": 2.56}, "neighbours": {"Ni": "6 Al (2 at 2.40 and 4 at 2.44 Å), 2 Zn at 2.56 Å and 3 Ni (1 at 2.73 and 2 at 2.86 Å)", "Zn": "4 Ni at 2.56 Å, 2 Zn at 2.86 Å and 8 Al at 2.91 Å", "Al": "6 Ni (2 at 2.40 and 4 at 2.44 Å), 3 Al (1 at 2.85 and 2 at 2.86 Å) and 4 Zn at 2.91 Å"}, "lowest_mixture_of_other_formulas": [{"formula": "NiAl", "space_group": "Pm-3m", "share_of_atoms": 0.509, "formation_energy_eV_per_atom": -0.676, "structure_is_from": "the Materials Project"}, {"formula": "Ni3Al4", "space_group": "Ia-3d", "share_of_atoms": 0.255, "formation_energy_eV_per_atom": -0.654, "structure_is_from": "the Materials Project"}, {"formula": "Ni2Zn11", "space_group": "I-43m", "share_of_atoms": 0.236, "formation_energy_eV_per_atom": -0.168, "structure_is_from": "the Materials Project"}], "energy_above_that_mixture_meV_per_atom": 105}, "notes_on_the_results": {"notes": ["No lower state came from starting with parallel spins.", "Its electrons could fill whole bands, but these overlap the next by at least 1.60 eV."]}, "run_times": {"relaxation_and_ground_state": ["The learned potential PET-OMat, first guess at the structure, which DFT may not use (10 atoms): 10 s on 4 vCPUs (Intel Xeon).", "r²SCAN single point, 5 runs (10 atoms): from 6 s (252 k-points, spin-polarised, light settings) to 21 s (704 k-points) on 4 vCPUs, summing to 51 s.", "r²SCAN relaxation (10 atoms, 288 k-points, 5 steps): 11 s on 4 vCPUs (AMD EPYC).", "r²SCAN single point with band energies (10 atoms, 350 k-points, bands at 188 k-points): 10 s on 16 vCPUs (Intel Xeon).", "Together these used 7.5 vCPU-minutes."]}}